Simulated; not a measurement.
{"property": "migration barrier, by several methods", "host": "MgO", "host_structure": "rock-salt", "defect": "interstitial Zn", "charge": 0, "unpaired_electrons": 0, "definition": "The highest point of the lowest path that was found on which the guest can travel without end in at least one direction, counted from the defect's lowest form (a form is a relaxed local minimum), at a fixed charge and spin. As for diffusion in equilibrium, the path needn't pass through that form, though a guest that starts there has to get out of it first. The guest may take a host atom's site while that atom stays beside it (within 3.3 Å for the lowest form, unless the path has a lower one, and about 4.7 Å on the way, or 0.3 Å more in the larger cell). It leaves out the energy to form the defect, and any trapping at others. That path is r²SCAN's, for travel in all three dimensions. A rough first look in r²SCAN tried the charges +2 and 0. This one was taken as the lowest of those over part of the gap. It needn't be the stable one at a given Fermi level.", "in_every_method": "The structures are r²SCAN's, in fixed supercells on the host's r²SCAN lattice, and the other methods' values are at those. A method shares the doubts of those that it builds on. There is no zero-point, thermal or spin–orbit term, and the two functionals have no added dispersion term. The values are for supercells with no spin polarisation, and a state with opposite moments on two parts of the defect can be lower.", "check_against_measurements": "The only measured barriers of interstitials in oxides were of H, Li and He in TiO₂, SnO₂ and In₂O₃. The methods agreed far better with each other than with those. The search can miss a lower form or path, which no later method would mend, and a measured barrier can include trapping or be along a harder direction.", "methods": [{"method": "r²SCAN", "program": "dft", "how": "Plane-wave PAW DFT, on the host's r²SCAN lattice, with the supercell fixed and all atoms free. Forms were relaxed from many starts and joined by climbing-image elastic bands, in r²SCAN at 420 eV, in 128 sites with one mean-value k-point. The search then went on from its low forms and hops in 250 sites with the Γ point. In all it took 83 relaxations and 56 bands in r²SCAN. r²SCAN's barrier is from single points on the deciding structures, at 520 eV with one mean-value k-point. Those runs were made earlier, and aren't among the times below.", "known_error": "It missed 5 measured barriers in oxides by 0.42 eV on average (at worst 1.16 too low).", "barrier_eV": 0.87}, {"method": "HSE06", "program": "dft", "how": "r²SCAN's value, plus the change from r²SCAN to HSE06 in self-consistent single points, in 128 sites at 520 eV with one mean-value k-point.", "known_error": "It missed 5 measured barriers in oxides by 0.44 eV on average (at worst 1.17 too low).", "barrier_eV": 0.87}, {"method": "RPA+ on r²SCAN's orbitals", "program": "dft", "how": "r²SCAN's value, plus the change from r²SCAN to exact exchange with random-phase correlation and a local short-range correction, evaluated once on r²SCAN's orbitals. That is for the whole cell of 128 sites at 500 eV, without the cores' correlation, at the one k-point (½, ½, 0).", "known_error": "It missed 5 measured barriers in oxides by 0.47 eV on average (at worst 1.16 too low). Another k-point moved its change by up to 0.24 eV in a test with a small gap, and by 0.03 or less in four others.", "barrier_eV": 0.87, "each_run_with_its_scf": ["44.8 minutes on 32 vCPUs, with 31 GiB", "38.9 minutes on 32 vCPUs, with 31 GiB"]}, {"method": "RPA+ on HSE06's orbitals", "program": "dft", "how": "HSE06's value, plus the change from HSE06 to exact exchange with random-phase correlation and a local short-range correction, evaluated once on HSE06's orbitals. That is for the whole cell of 128 sites at 500 eV, without the cores' correlation, at the one k-point (½, ½, 0).", "known_error": "It missed 5 measured barriers in oxides by 0.47 eV on average (at worst 1.16 too low). Other k-points moved its change by up to 0.05 eV in five hops in Si and Ge.", "barrier_eV": 0.87, "each_run_with_its_scf": ["53.3 minutes on 60 vCPUs, with 44 GiB", "68.9 minutes on 60 vCPUs, with 44 GiB"]}, {"method": "CCSD(T) embedded in RPA+", "program": "dft", "how": "The value in RPA+ on HSE06's orbitals, plus the change when coupled cluster with singles, doubles and perturbative triples replaces it for 68 electrons on and around 1 Zn, 3 O and 4 Mg, in the same cell and at the same k-point. It keeps about 8 to 11 virtual natural orbitals for each occupied one, with an MP2 correction for more. The rest of the crystal stays in RPA+.", "known_error": "It missed 5 measured barriers in oxides by 0.46 eV on average (at worst 1.13 too low). A larger region or more virtual orbitals moved it by up to 0.03 eV in five simple closed-shell hops.", "barrier_eV": 0.96, "each_run_with_its_scf_and_rpa": ["69.3 minutes on 60 vCPUs, with 49 GiB", "101.1 minutes on 60 vCPUs, with 57 GiB"]}], "warnings_in_those_runs": {"correlation_precision": "With these settings, the correlated method runs partly below double precision."}, "structures": {"about": "r²SCAN's places in the smaller cell, in Å, of the atoms near the change, at the minimum and then at the saddle, where like atoms are paired by nearness. The saddle needn't lie beside the minimum, so the arrows needn't show a single hop, and an atom's periodic image may be nearer to the guest than the place that is shown. A star marks CCSD(T)'s region.", "unit_cell_ang": [[4.204, 0.0, 0.0], [0.0, 4.204, 0.0], [0.0, 0.0, 4.204]], "supercell_ang": [[0.0, 8.409, 8.409], [8.409, 0.0, 8.409], [8.409, 8.409, 0.0]], "atoms": ["Zn* 0.00 0.00 0.00 → 0.80 -0.29 0.29", "O* 1.90 -0.42 0.41 → 2.40 0.20 -0.20", "Mg* 3.81 -0.48 0.48 → 3.91 -0.53 0.53", "Mg* 1.72 -0.49 -1.72 → 1.79 -0.49 -1.89", "Mg* 1.72 1.72 0.49 → 1.79 1.89 0.49", "O* -0.42 -0.42 -1.90 → -0.44 -0.48 -1.67", "O* -0.42 1.90 0.41 → -0.44 1.67 0.48", "Mg* -1.22 -1.22 1.22 → -1.06 -0.94 0.94", "Mg 1.58 -2.55 0.48 → 1.58 -2.68 0.51", "Mg 1.58 -0.48 2.55 → 1.58 -0.51 2.68", "Mg 3.74 1.63 -1.63 → 3.68 1.55 -1.55", "O 3.76 1.65 0.48 → 3.88 1.83 0.57", "O 3.76 -0.48 -1.65 → 3.88 -0.58 -1.83", "O 1.64 1.64 -1.64 → 1.58 1.79 -1.79", "Mg -0.49 1.72 -1.72 → -0.44 1.61 -1.62", "O 3.73 -0.49 2.59 → 3.71 -0.49 2.58", "O 3.73 -2.60 0.48 → 3.71 -2.58 0.49", "O -0.56 -2.85 0.56 → -0.64 -2.77 0.52", "O -0.57 -0.57 2.85 → -0.64 -0.53 2.77", "O -2.85 -0.56 0.56 → -2.77 -0.49 0.48", "O 1.62 1.62 2.58 → 1.63 1.62 2.58", "O 1.62 -2.58 -1.62 → 1.63 -2.58 -1.62", "Mg -0.48 1.58 2.55 → -0.48 1.60 2.57", "Mg -2.55 1.58 0.48 → -2.58 1.62 0.47", "Mg -0.48 -2.55 -1.59 → -0.48 -2.57 -1.60", "Mg -2.55 -0.48 -1.58 → -2.58 -0.48 -1.62", "O 1.61 -2.59 2.59 → 1.60 -2.61 2.61"]}, "run_times": ["r²SCAN single point, in the DFT code, 2 runs (129 atoms): 14 to 15 s each on 16 vCPUs (AMD EPYC).", "HSE06 single point, in the DFT code, 2 runs (129 atoms): 75 to 78 s each on 16 vCPUs (AMD EPYC).", "RPA+ single point on r²SCAN's orbitals, in the DFT code, 2 runs (129 atoms): 2,338 to 2,689 s each on 32 vCPUs (AMD EPYC).", "RPA+ single point on HSE06's orbitals, in the DFT code, 2 runs (129 atoms): 3,201 to 4,138 s each on 60 vCPUs (Intel Xeon).", "CCSD(T) within RPA+ single point on HSE06's orbitals, in the DFT code, 2 runs (129 atoms): 4,157 to 6,069 s each on 60 vCPUs (AMD EPYC)."]}